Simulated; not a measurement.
{"material": "amorphous SiO₂/largely crystalline HfO₂ with an oxide layer of 75% Pa and 25% Ga", "family": "dipole layers between amorphous silica and largely crystalline hafnia", "design": {"dopant": "Pa", "codopant": "Ga", "share": 25}, "added_cations_1e14_per_cm2": {"Ga": 1.81, "Pa": 5.44}, "method": "Learned potentials made this structure. NEP89 quenched the two films, and PET-MAD relaxed them, and then, with every mass set to 25 u, melted the middle of the stack at 5000 K, held it at 3200 K for 4.5 ps, cooled it to 1400 K in 9 ps and then to 100 K, and relaxed it. r²SCAN at 500 eV (PAW, Γ point, dipole correction) then relaxed it for up to 12 steps, towards 0.12 eV/Å. Atoms tagged 0 stayed where the potentials put them, and those tagged 2 moved as one body. The undoped stacks' and crystalline oxides' values were calculated beforehand in the DFT code, with the same PAW files. A threshold shift is the vacuum step of a blank, which is the same stack with a layer of HfO₂, less this stack's.", "check_against_measurements": "This method missed its check: for six elements, differences between mean shifts were 0.32 V off, where 0.25 was allowed and predicting no change gives 0.44. That supports a large change's direction, and not its size. The other quantities are unchecked. No measured shift was compared for Ga. No measured shift was compared for Pa.", "limits": "There is no silicon channel, gate metal or fixed charge, and the layer was put at the interface by hand. The potentials have no explicit long-range electrostatics. PET-MAD's energies favour large dipoles more than r²SCAN's do, so it probably exaggerates differences between layers. The slab's free faces can set its gap. The melt's height is fixed by an assumed volume for each oxide, which the added thickness mostly repeats.", "note": "This is one small glass. Its step scatters from glass to glass by 0.6 to 1.2 V, depending on the layer, so only the mean of many is a prediction. A state's shares are as the DFT code divides it among the atoms, and another division would give other shares.", "zero_of_the_shifts": "The blank only adds HfO₂ to HfO₂, which should shift nothing, yet its vacuum step lies 0.26 ± 0.05 V from that of the stack with no layer, for an unknown cause. So the zero of these shifts is unsure by about that much, and those from the blank were mostly more negative than the measured ones. This layer's mean shift is negative from the blank and positive from the stack with no layer, so the calculation doesn't show which way it moves a threshold.", "threshold_shift_of_all_cells_V": {"mean": -0.136, "standard_error": 0.065, "cells": 128, "mean_from_the_stack_with_no_layer": 0.129}, "r2SCAN": {"vacuum_step_hafnia_less_silica_eV": -1.538, "slab_gap_eV": 2.182, "highest_filled_state_shares": {"O": 0.94, "Si": 0.0, "Hf": 0.04, "Pa": 0.01, "Ga": 0.0}, "lowest_empty_state_shares": {"O": 0.09, "Si": 0.0, "Hf": 0.0, "Pa": 0.91, "Ga": 0.0}, "threshold_shift_V": 0.249, "largest_force_left_eV_per_angstrom": 0.416, "dopants": {"Ga": {"effective_coordination_number": 3.89, "oxygen_bond_angstrom": 1.845, "share_of_its_oxygens_on_Si": 0.38, "share_of_its_oxygens_on_Hf": 0.62}, "Pa": {"effective_coordination_number": 5.09, "oxygen_bond_angstrom": 2.173, "share_of_its_oxygens_on_Si": 0.5, "share_of_its_oxygens_on_Hf": 0.57}}, "Si_O_Si_bridges": 36, "oxygens_on_one_Si": 24, "O_O_bonds": 0}, "structure_from_the_learned_potentials": {"cell_angstrom": [10.5, 10.5, 29.0], "elements": "O O O Si O Si Si Si Si O O O Si O O Si O O Si O Si O O Si O Si O Si O Si O O O O O Si O O Si O Si O O O O O O Si O O O O O O O Si O Si Si Si Si O Si O O O O O Si O O O O Hf O Hf Hf O O O O O O O O O Hf Hf O O O Hf O Hf O O O O Hf O Hf O O O Hf O Hf Hf O O O O Hf Hf Hf O Hf Hf O Hf O O O Hf Hf Hf O O O Hf O Hf O O O O O O O O Hf O O O O O O O O O Pa O O O O O Pa O Ga O Pa Pa O Pa Pa O Ga O O O", "tags": "10100111100101111100001100001000111111010101001000010001111010110101010022122122122221112121112222212211211121221221111211112212122111212111122211111111111111111111111111", "positions_angstrom": [[2.736, 4.883, 10.143], [8.64, 5.703, 7.356], [2.316, 9.847, 8.94], [5.654, 4.928, 6.547], [6.681, 10.021, 8.656], [5.99, 0.96, 8.943], [8.0, 0.2, 15.3], [3.499, 3.965, 11.219], [1.47, 4.723, 9.107], [6.353, 4.644, 7.993], [8.553, 8.902, 7.238], [2.654, 2.819, 14.431], [1.719, 0.686, 8.337], [0.467, 10.445, 11.672], [5.989, 9.341, 11.442], [10.166, 0.734, 10.425], [6.814, 1.978, 9.904], [2.485, 9.88, 14.783], [2.967, 1.622, 5.768], [2.766, 3.223, 5.457], [8.082, 9.222, 8.736], [2.188, 3.916, 7.826], [7.698, 8.002, 9.76], [6.257, 2.854, 11.166], [8.873, 7.211, 5.209], [7.969, 4.474, 8.203], [9.904, 9.843, 5.197], [2.728, 4.519, 6.411], [7.382, 6.296, 14.484], [0.227, 0.651, 5.738], [0.451, 7.987, 6.579], [4.494, 1.259, 5.275], [6.328, 6.745, 11.79], [9.235, 10.16, 9.541], [8.294, 4.526, 9.737], [2.795, 8.325, 9.146], [0.949, 1.366, 9.582], [4.276, 8.434, 9.783], [8.563, 2.838, 5.815], [4.367, 10.389, 17.703], [8.208, 5.837, 5.786], [9.35, 1.943, 11.064], [2.876, 1.287, 7.362], [5.634, 1.82, 12.294], [8.455, 3.114, 7.429], [5.592, 3.574, 5.681], [4.963, 3.653, 10.598], [9.53, 8.482, 6.025], [0.432, 0.506, 7.354], [6.58, 5.996, 5.738], [1.726, 0.815, 5.076], [1.774, 7.753, 10.238], [4.114, 5.325, 6.672], [0.811, 6.047, 8.365], [7.326, 1.817, 5.4], [4.577, 9.714, 10.749], [5.752, 3.299, 14.563], [4.099, 6.634, 16.773], [5.935, 1.816, 13.876], [1.43, 6.865, 7.113], [8.159, 5.685, 15.808], [1.761, 5.754, 5.962], [7.061, 8.111, 11.27], [0.359, 4.085, 10.048], [8.563, 4.352, 5.13], [6.693, 9.785, 15.689], [5.712, 1.647, 7.514], [3.826, 4.912, 12.538], [5.797, 2.002, 5.943], [9.608, 5.253, 15.26], [2.737, 7.598, 7.743], [9.898, 2.016, 5.434], [8.17, 2.95, 22.11], [9.644, 9.949, 23.495], [0.682, 1.264, 15.041], [9.646, 2.949, 23.495], [1.806, 8.199, 22.392], [6.872, 6.935, 19.305], [0.44, 4.697, 23.863], [2.92, 6.449, 22.107], [9.899, 9.277, 17.698], [5.641, 6.451, 21.913], [8.499, 1.2, 23.924], [3.247, 4.699, 23.921], [8.168, 6.452, 22.111], [3.01, 7.706, 16.167], [0.26, 2.907, 19.684], [0.479, 9.908, 16.009], [0.439, 8.2, 23.866], [0.521, 7.989, 15.275], [5.64, 9.949, 21.914], [5.476, 3.104, 19.812], [5.619, 4.743, 18.321], [8.336, 8.187, 18.496], [0.393, 2.948, 21.907], [5.688, 1.199, 23.87], [2.922, 2.949, 22.107], [8.499, 8.201, 23.924], [4.394, 2.948, 23.497], [1.716, 5.413, 14.655], [7.057, 1.2, 22.399], [3.246, 1.2, 23.92], [9.317, 8.641, 20.115], [8.274, 8.448, 12.3], [7.058, 4.7, 22.397], [5.328, 7.702, 16.926], [5.388, 3.616, 16.602], [2.722, 1.434, 18.283], [0.39, 9.948, 21.908], [9.529, 5.864, 12.421], [0.391, 6.45, 21.908], [8.5, 4.702, 23.923], [8.053, 1.367, 18.478], [7.055, 8.2, 22.4], [1.809, 4.697, 22.392], [1.212, 2.774, 17.968], [2.274, 7.239, 14.349], [9.35, 3.931, 11.323], [6.989, 4.463, 20.355], [4.39, 9.949, 23.498], [1.597, 1.214, 20.151], [3.787, 2.649, 17.094], [4.119, 4.521, 20.383], [5.386, 10.288, 19.582], [1.808, 1.2, 22.391], [9.644, 6.45, 23.495], [1.109, 7.907, 12.838], [5.688, 4.698, 23.868], [1.163, 4.73, 20.227], [4.391, 6.448, 23.498], [5.643, 2.948, 21.913], [0.359, 9.813, 19.571], [4.677, 0.559, 9.833], [7.411, 1.25, 14.214], [3.246, 8.199, 23.919], [1.471, 8.057, 20.162], [0.439, 1.2, 23.863], [6.778, 1.326, 20.267], [9.194, 9.703, 14.828], [8.936, 3.344, 18.824], [7.792, 5.13, 18.63], [2.918, 9.949, 22.108], [8.168, 9.95, 22.111], [5.687, 8.199, 23.873], [4.203, 1.459, 19.751], [4.632, 8.479, 19.917], [8.59, 1.032, 16.57], [3.384, 6.171, 18.127], [9.662, 1.011, 19.608], [2.8, 2.583, 11.778], [9.532, 7.418, 13.626], [7.466, 4.457, 16.596], [7.124, 9.895, 18.589], [1.594, 10.361, 17.739], [9.461, 6.225, 19.03], [4.721, 0.828, 14.432], [0.687, 3.581, 15.056], [4.587, 5.413, 15.796], [0.456, 6.466, 20.02], [0.037, 3.386, 13.231], [4.632, 9.443, 15.812], [2.489, 1.162, 13.356], [8.212, 6.856, 16.904], [5.528, 5.675, 13.422], [4.667, 6.401, 19.812], [4.328, 7.416, 13.897], [1.57, 9.021, 11.468], [7.257, 3.802, 12.019], [3.303, 9.909, 11.811], [6.338, 2.362, 17.984]]}, "structure_after_r2SCAN": {"cell_angstrom": [10.5, 10.5, 29.0], "elements": "O O O Si O Si Si Si Si O O O Si O O Si O O Si O Si O O Si O Si O Si O Si O O O O O Si O O Si O Si O O O O O O Si O O O O O O O Si O Si Si Si Si O Si O O O O O Si O O O O Hf O Hf Hf O O O O O O O O O Hf Hf O O O Hf O Hf O O O O Hf O Hf O O O Hf O Hf Hf O O O O Hf Hf Hf O Hf Hf O Hf O O O Hf Hf Hf O O O Hf O Hf O O O O O O O O Hf O O O O O O O O O Pa O O O O O Pa O Ga O Pa Pa O Pa Pa O Ga O O O", "tags": "10100111100101111100001100001000111111010101001000010001111010110101010022122122122221112121112222212211211121221221111211112212122111212111122211111111111111111111111111", "positions_angstrom": [[2.738, 4.826, 10.151], [8.64, 5.703, 7.356], [2.366, 9.859, 8.913], [5.654, 4.928, 6.547], [6.681, 10.021, 8.656], [5.961, 0.96, 8.935], [8.043, -0.196, 15.056], [3.308, 4.048, 11.43], [1.473, 4.714, 9.086], [6.353, 4.644, 7.993], [8.553, 8.902, 7.238], [2.638, 2.496, 14.727], [1.719, 0.686, 8.337], [0.526, 10.328, 11.686], [6.009, 9.25, 11.449], [10.2, 0.632, 10.457], [6.643, 2.152, 9.83], [2.56, 9.639, 14.669], [2.967, 1.622, 5.768], [2.766, 3.223, 5.457], [8.082, 9.222, 8.736], [2.188, 3.916, 7.826], [7.676, 7.958, 9.687], [6.243, 2.842, 11.237], [8.873, 7.211, 5.209], [7.969, 4.474, 8.203], [9.904, 9.843, 5.197], [2.728, 4.519, 6.411], [7.362, 6.014, 14.234], [0.227, 0.651, 5.738], [0.451, 7.987, 6.579], [4.494, 1.259, 5.275], [6.288, 6.619, 11.597], [9.25, 10.092, 9.569], [8.304, 4.479, 9.746], [2.809, 8.337, 9.121], [0.958, 1.308, 9.618], [4.286, 8.392, 9.776], [8.563, 2.838, 5.815], [4.435, 10.164, 17.354], [8.208, 5.837, 5.786], [9.352, 1.82, 11.098], [2.876, 1.287, 7.362], [5.716, 1.603, 12.152], [8.455, 3.114, 7.429], [5.592, 3.574, 5.681], [4.969, 3.914, 11.223], [9.53, 8.482, 6.025], [0.432, 0.506, 7.354], [6.58, 5.996, 5.738], [1.726, 0.815, 5.076], [1.756, 7.732, 10.151], [4.114, 5.325, 6.672], [0.811, 6.047, 8.365], [7.326, 1.817, 5.4], [4.596, 9.657, 10.752], [5.732, 2.994, 14.375], [4.098, 6.322, 16.536], [5.956, 1.507, 13.738], [1.43, 6.865, 7.113], [8.139, 5.386, 15.542], [1.761, 5.754, 5.962], [7.06, 8.011, 11.193], [0.383, 4.002, 9.998], [8.563, 4.352, 5.13], [6.745, 9.355, 15.359], [5.712, 1.647, 7.514], [3.411, 5.166, 12.66], [5.797, 2.002, 5.943], [9.645, 5.187, 15.034], [2.737, 7.598, 7.743], [9.898, 2.016, 5.434], [8.27, 2.585, 21.742], [9.744, 9.584, 23.127], [0.702, 0.865, 14.764], [9.745, 2.584, 23.127], [1.906, 7.834, 22.024], [7.006, 6.708, 19.225], [0.539, 4.332, 23.494], [3.019, 6.084, 21.739], [10.002, 8.851, 17.4], [5.74, 6.086, 21.545], [8.598, 0.835, 23.555], [3.347, 4.334, 23.553], [8.268, 6.087, 21.743], [3.054, 7.373, 15.831], [0.367, 2.568, 19.329], [0.606, 9.517, 15.778], [0.539, 7.834, 23.497], [0.637, 7.617, 15.032], [5.739, 9.584, 21.546], [5.435, 2.721, 19.444], [5.804, 4.734, 17.895], [8.386, 7.862, 18.242], [0.493, 2.583, 21.539], [5.788, 0.834, 23.502], [3.022, 2.584, 21.738], [8.599, 7.836, 23.556], [4.493, 2.583, 23.129], [1.758, 5.047, 14.87], [7.157, 0.835, 22.031], [3.346, 0.835, 23.552], [9.399, 8.316, 19.822], [8.279, 8.188, 12.243], [7.158, 4.335, 22.029], [5.278, 7.426, 16.795], [5.482, 3.429, 16.385], [2.859, 1.079, 18.044], [0.49, 9.583, 21.54], [9.672, 5.63, 12.295], [0.491, 6.084, 21.54], [8.6, 4.337, 23.554], [8.118, 1.038, 18.231], [7.155, 7.835, 22.032], [1.908, 4.332, 22.024], [1.282, 2.412, 17.528], [2.426, 6.7, 14.045], [9.391, 3.824, 11.27], [7.011, 4.09, 19.97], [4.49, 9.584, 23.13], [1.714, 0.914, 19.776], [4.063, 2.639, 17.509], [4.222, 4.21, 20.028], [5.449, 9.874, 19.286], [1.907, 0.834, 22.023], [9.744, 6.084, 23.126], [1.22, 7.571, 12.683], [5.788, 4.333, 23.499], [1.245, 4.364, 19.837], [4.491, 6.083, 23.129], [5.743, 2.583, 21.545], [0.44, 9.439, 19.258], [4.685, 0.509, 9.846], [7.436, 0.911, 14.019], [3.346, 7.834, 23.551], [1.55, 7.709, 19.803], [0.539, 0.835, 23.494], [6.845, 0.968, 19.91], [9.271, 9.328, 14.585], [9.087, 3.042, 18.476], [7.913, 4.774, 18.337], [3.018, 9.584, 21.739], [8.267, 9.585, 21.742], [5.787, 7.834, 23.504], [4.28, 0.99, 19.569], [4.553, 8.151, 19.604], [8.626, 0.613, 16.331], [3.378, 5.815, 17.853], [9.771, 0.685, 19.277], [2.759, 2.612, 11.932], [9.619, 7.178, 13.522], [7.594, 4.033, 16.216], [7.2, 9.559, 18.281], [1.677, 10.028, 17.457], [9.57, 5.906, 18.662], [4.73, 0.548, 14.276], [0.668, 3.34, 15.212], [4.642, 5.177, 15.472], [0.577, 6.109, 19.646], [0.19, 3.144, 13.344], [4.665, 9.078, 15.511], [2.392, 1.001, 13.402], [8.028, 6.454, 16.73], [5.576, 5.475, 13.152], [4.832, 6.085, 19.462], [4.516, 7.257, 13.757], [1.621, 8.889, 11.482], [7.314, 3.726, 12.067], [3.318, 9.815, 11.809], [6.544, 2.212, 17.695]]}, "run_times": ["melt and quench of 2 cells with the learned potential PET-MAD, 64 runs (170 atoms): 2,707 to 6,638 s each on 4 vCPUs (AMD EPYC, Intel Xeon).", "r²SCAN relaxation, 128 runs (170 atoms): 291 to 1,567 s each on 16 vCPUs (AMD EPYC, Intel Xeon).", "HSE06 single point, 4 runs (170 atoms): 476 to 1,054 s each on 16 vCPUs (AMD EPYC, Intel Xeon)."]}